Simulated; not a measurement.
{"formula": "Ca2NiRhO6", "space_group": "P2_1/c", "property": "magnetic ground state among collinear orders", "method": {"name": "r²SCAN+U (U = 2.4 eV on Ni)", "program": "dft", "known_error": "On oxides and halides with a U in our tests, it told rightly whether a magnet has a net moment or is an antiferromagnet in 158 of 184, missed measured ordered moments by 0.3 μB on average, and gave an order to 10 of 11 that really have none. Its competing phases and elements may have used any of our builds. Put on one zero, their energies agreed within 0.13 meV per atom in nine of ten, but about one magnetic run in fifty ended in another state."}, "notes": ["The moments are spins alone, and a site's is that within a sphere whose radius is about 0.4 of its atom's shortest bond. That holds only a third to three quarters of a 4d or 5d ion's spin.", "A label such as O1 counts that element's sites, in the structure's order."], "caution": "Some of these results are doubtful; see the notes after them.", "structure": {"cell": {"a": 5.336, "b": 5.522, "c": 9.265, "beta": 125}, "sites": [["Ca", "4e", 0.2341, 0.0602, 0.7487], ["Ni", "2a", 0, 0, 0], ["Rh", "2d", 0.5, 0, 0.5], ["O", "4e", 0.1607, 0.1955, 0.4543], ["O", "4e", 0.2594, 0.7095, 0.4515], ["O", "4e", 0.3478, 0.0257, 0.2553]], "relaxed_in": "r²SCAN+U (U = 2.4 eV on Ni)", "starting_structure": "a calculated one from the Alexandria database"}, "values": {"magnetic_order": "antiferromagnetic", "kind_of_order_is_decided_in_this_method": true, "net_moment_μB_per_formula_unit": 0.0, "site_moments_μB": {"Ni": [1.59, -1.59], "Rh": [1.17, -1.17], "O1": [0.19, -0.19], "O2": [0.22, -0.22, 0.16, -0.16], "O3": [0.19, -0.19, 0.16, -0.16]}, "list_of_orders": [{"order": "spins opposed in half of the Ni–Rh pairs at 3.81 Å, half at 3.84 Å and none of the Ni–Ni pairs at 5.34 Å", "energy_meV_per_magnetic_atom": -45}, {"order": "the ground state's order (spins opposed in half of the Ni–Rh pairs at 3.81 Å, half at 3.84 Å and all of the Ni–Ni pairs at 5.34 Å)", "energy_meV_per_magnetic_atom": -44}, {"order": "spins opposed in all of the Ni–Rh pairs at 3.81 Å, half at 3.84 Å and none of the Ni–Ni pairs at 5.34 Å", "energy_meV_per_magnetic_atom": -44}, {"order": "Ni opposed to Rh (spins opposed in all of the Ni–Rh pairs at 3.81 Å, all at 3.84 Å and none of the Ni–Ni pairs at 5.34 Å)", "energy_meV_per_magnetic_atom": -41}, {"order": "parallel spins", "energy_meV_per_magnetic_atom": 0}]}, "ground_state": {"method": "r²SCAN+U", "program": "dft", "energy_above_hull_meV_per_atom": 21}, "notes_on_the_results": {"notes": ["By their coarse meshes of k-points, the list's energies can be several meV off.", "Spins are opposed in half of the Ni–Rh pairs at 3.80 Å and in half at 3.84 Å. The spins form (1 0 −2) layers 2.2 Å apart, two up and two down. The pairs that O bridges at over 140° are Ni–O–Rh at 3.80 Å (150°) and 3.84 Å (149 to 150°), half opposed.", "This is the lowest state found from 22 collinear starts. The list's distances and energies, per Ni or Rh atom, are from rougher runs with fewer k-points, on the structure relaxed from parallel spins. With the two compared states relaxed and with the full k-points, this state lies 58 meV per Ni or Rh atom below parallel spins. The order that is lowest in the list has no final run to set against this one, so the pattern of the opposed spins is in doubt. The list leaves out further states, from −44 up.", "In its magnetic order, a distortion shifts atoms by up to 0.03 Å, which is averaged out in the structure that is given. Before that averaging, Rh has 6 O at 1.91 to 1.96 Å; Ni has 6 O at 1.99 to 2.05 Å.", "The electrons with a U may settle in several states, and this is the lowest that a search found in this cell.", "The crystal has moments on Rh, which has no U, and in our tests on such compounds the gap in r²SCAN+U was typically a third of HSE06's.", "The ground state leaves out spin–orbit coupling, which is strong on Rh, and can change or remove the moments, and with them the order and any gap."]}}